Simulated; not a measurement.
{"formula": "InAl3As4", "space_group": "P-43m", "property": "point defect", "of": {"defect": "Mg on In's site"}, "method": {"name": "HSE06 supercell at one k-point, with the atoms relaxed from where r²SCAN left them after a search in PBEsol, and corrected for its size, with r²SCAN's changes of energy in a larger supercell of 96 atoms", "program": "VASP 6.6.1, with our DFT code for the band gap and the permittivities, and pydefect 0.10.1 for the correction", "known_error": "Only two deep acceptors' levels were checked, which were 0.06 and 0.13 eV deeper than measured; those tests had no larger supercell and no relaxation in the hybrid."}, "notes": ["Charges from +1 to −1 were calculated, in a supercell of 48 atoms whose images lie 10.0 Å apart. There, at one mean-value k-point, away from Γ, VASP relaxed six defect structures with PBEsol, and then, with r²SCAN, the best at each charge that the defect held. A relaxation stops, often at its first step in the second functional, once it is predicted to gain under 4 meV more in the first or 8 meV in the second, and that gain is counted. One that runs out of steps may have up to 50 meV left. The size correction (after Kumagai and Oba) uses a static permittivity of 11.2.", "Only the nearest neighbours are listed, so longer bonds may be left out.", "A shallow level's depth isn't the hybrid's own, since the model takes its mass and permittivity from the study in r²SCAN.", "The remaining notes are on the crystal's structure and ground state.", "The gap in r²SCAN is typically 20 to 30% too narrow, by our tests."], "values": {"host_band_gap_eV": 2.18, "stable_charges": [0, -1], "transition_levels": [{"charges": "0/-1", "above_valence_band_eV": 0.09, "below_conduction_band_eV": 2.09, "kind": "shallow acceptor"}]}, "structure": {"cell": {"a": 5.78}, "sites": [["In", "1a", 0, 0, 0], ["Al", "3c", 0, 0.5, 0.5], ["As", "4e", 0.2606, 0.2606, 0.2606]], "relaxed_in": "r²SCAN", "starting_structure": "an ordered model of a disordered alloy, made by putting other elements into a structure from the Materials Project or the Crystallography Open Database and relaxing it with the learned potential PET-OMat"}, "ground_state": {"method": "r²SCAN", "program": "our DFT code", "energy_above_hull_meV_per_atom": 11, "magnetic_order": "none"}, "notes_on_the_results": {"notes": ["VASP then relaxed the perfect cell and two of the defect's structures in HSE06, on the same lattice. The perfect cell's atoms hardly moved. The valence-band top is the perfect cell's highest level, moved by r²SCAN's step from its k-point to the true top, and the gap of 2.2 eV is HSE06's by our DFT code.", "With r²SCAN, VASP also relaxed the states that are stable or nearly so in a larger supercell, of 96 atoms whose images lie 14.2 Å apart, and corrected them likewise. That changed their energies by 0.00 eV at −1. HSE06 wasn't run in that cell, and its energies at those charges are given the same changes.", "As the Fermi level rises through the gap, the defect's charge goes from 0 to −1. (0/−1) is shallow: no deeper state of its hole was found, and a hydrogen-like model with a calculated band mass of 0.8 free-electron masses binds it by roughly 0.087 eV. No positive state was found to be stable in the gap.", "Counting from the valence-band top, the study from r²SCAN's energies, in the same gap, has (0/−1) shallow, about 0.087 eV from the valence-band top by a hydrogen-like model.", "At a charge of −1, it has 4 As at 2.55 Å, where In had 4 As at 2.61 Å.", "The defect's own relaxation in HSE06 gained 0.02 eV at 0 and 0.00 eV at −1."]}, "run_times": {"this_property": ["Our DFT code, r²SCAN single point (8 atoms, 54 k-points): 5 s on 4 vCPUs (AMD EPYC).", "Our DFT code, HSE06 single point (8 atoms, 54 k-points): 14 s on 16 vCPUs (AMD EPYC).", "Our DFT code, r²SCAN single point with band energies (8 atoms, 5×5×5 k-mesh, bands at 4 k-points): 5 s on 4 vCPUs (AMD EPYC).", "Our DFT code, r²SCAN DFPT Γ-point phonons, permittivity and Born charges with their ground state (8 atoms, 5×5×5 k-mesh, further k-points of its own for the field's response): 29 s on 16 vCPUs (AMD EPYC).", "pydefect, finite-size charge corrections, 7 runs: 2 to 3 s each on 4 vCPUs (AMD EPYC), summing to 19 s.", "Its runs, timed or not, include those on the perfect crystal, and the semilocal search for the defect's structures."]}}